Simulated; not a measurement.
{"formula": "HfWCr", "space_group": "Imma", "property": "altermagnetism and spin splitting", "method": {"name": "r²SCAN", "program": "The DFT code and BoltzTraP2 26.3.1", "known_error": "Its classing of a given order agreed with a second analysis for all 137 antiferromagnets in our tests, and r²SCAN overstated the largest splitting by 40% in the one metal that we set against photoemission (Yang et al., arXiv:2405.12575)."}, "notes": ["The remaining notes are on the crystal's structure and ground state.", "r²SCAN puts the magnetic metals Cr, Fe and Co too low in energy beside many of their compounds, so one that has been made can seem unstable, most of all where that element is among its competing phases.", "r²SCAN can give a metal moments that are too large, or that the real one lacks, and can choose the wrong order."], "values": {"is_altermagnet": true, "largest_spin_moment_within_a_sphere_μB": 1.1, "wave_type": "d", "mean_splitting_in_the_top_1_eV_of_filled_states_eV": 0.146, "mean_splitting_in_the_bottom_1_eV_of_empty_states_eV": 0.089, "largest_splitting_in_those_filled_states_eV": 0.739, "largest_spin_polarisation_of_a_current_percent": 10, "is_clearly_below_other_sorts_of_order": false, "best_other_order_less_best_altermagnet_meV_per_magnetic_atom": 0.8}, "structure": {"cell": {"a": 5.148, "b": 5.28, "c": 7.318}, "sites": [["Hf", "4e", 0, 0.25, 0.6237], ["W", "4a", 0, 0, 0], ["Cr", "4c", 0.25, 0.25, 0.25]], "relaxed_in": "r²SCAN", "starting_structure": "a calculated one from the Alexandria database"}, "ground_state": {"method": "r²SCAN", "program": "dft", "energy_above_hull_meV_per_atom": 63, "magnetic_order": "antiferromagnetic"}, "notes_on_the_results": {"notes": ["In the calculated order, spins are opposed in all of the Cr–Cr pairs at 2.57 Å. The real crystal's pattern can be another.", "It is an altermagnet, of d-wave type. No translation or inversion takes one spin's atoms to the other's, but a twofold rotation does. So the two spins' bands are split, with a sign that changes across two surfaces through Γ. Of the orders that were searched, the best that isn't an altermagnet lies within 4 meV per Cr of it, which is too close to rank. An order that alternates from cell to cell is no altermagnet. For each of the 4 distinct ways to double the cell, the one that is most like this order was also run, with no atom moved from this order's own relaxed structure. The lowest of those, which alternates across the (001) planes, lies within 4 meV per Cr of it, which is too close to rank. Of the others, 1 couldn't be compared, since it turned into an altermagnet as the electrons converged. The energy that is given for the best other order counts the lowest of the doubled cells too.", "The splittings leave out spin–orbit coupling, and are between each band and the same band of the other spin at its k-point. A mean splitting is over a mesh of 1,009 k-points that is skewed to keep off the planes where symmetry allows no splitting. The largest splitting found in the top 1 eV of the filled states is 0.74 eV, between −1.21 and −0.47 eV from the Fermi level, at a point near k = (0.43, 0, 0.61). Bands are paired in order of energy, which understates a splitting where they cross. By BoltzTraP2, at 300 K and with one relaxation time for both spins, a current is polarised by up to 10%, one way roughly along [3 0 2] and the other way roughly along [3 0 −2]. Here k is in the reciprocal axes of the conventional cell."]}, "run_times": {"this_property": ["r²SCAN single point with band energies (6 atoms, 10×10×10 k-mesh, bands at 504 k-points, spin-polarised): 32 s on 16 vCPUs (AMD EPYC).", "BoltzTraP2, band interpolation and Boltzmann transport for one spin (6 atoms, 7 bands, 544 irreducible k-points): 4 s on 16 vCPUs (AMD EPYC).", "r²SCAN single point, 2 runs (spin-polarised): 32 s (6 atoms, 384 k-points) and 75 s (12 atoms, 192 k-points) on 4 vCPUs (AMD EPYC).", "r²SCAN single point, 5 runs (12 atoms, 192 k-points, spin-polarised): 25 to 61 s each on 16 vCPUs (AMD EPYC), summing to 3.4 min.", "Together these used 71 vCPU-minutes."]}}